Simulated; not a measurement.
{"formula": "In7Ga2", "space_group": "P-31m", "property": "optical response and colour of a metal", "method": {"name": "r²SCAN", "program": "dft", "known_error": "In our tests on 21 metals, its reflectance near 633 nm missed the measured one by 4 percentage points in the median, but by 19 to 28 in copper, TiN and AuAl₂, and in an earlier test by 38 in VN."}, "notes": ["The spectrum is that of independent particles, without local fields or spin–orbit coupling. The free electrons' damping isn't calculated, but taken as 0.1 eV. The transitions between bands are smeared by 0.1 eV, and their lifetimes, which would smooth peaks and dips, are left out.", "A reflectance is a flat surface's at normal incidence, and the colour is that of its mirror reflection in daylight. They and ε are means over polarisations. The film is free-standing and has that mean ε, and the sunlight is AM1.5G. The sphere is far smaller than the wavelength, and a value for a range is a mean over photon energy. The dip is the lowest clear local minimum from 390 to 750 nm, and its place is only rough.", "The lowest plasmon is taken as the first energy at which ε₁ rises through zero with an ε₂ under 2, or under 5 if that zero is sharp. The strongest peak of energy loss can lie far higher. Over 8 eV ε₁ often grazes zero, so the plasmon can be many eV wide, and another zero could have counted. Its energy hasn't been tested against measurement."], "structure": {"cell": {"a": 7.965, "c": 4.239}, "sites": [["In", "1a", 0, 0, 0], ["In", "6k", 0.3424, 0, 0.2997], ["Ga", "2c", "1/3", "2/3", 0]], "relaxed_in": "r²SCAN", "starting_structure": "a calculated one from the Alexandria database"}, "values": {"unscreened_plasma_energy_of_free_electrons_eV": 8.69, "least_unscreened_plasma_energy_over_polarisations_eV": 8.63, "polarisation_of_plasmon_and_onset": "none, as they are those of the mean ε", "lowest_plasmon_eV": 11.39, "interband_onset_eV": null, "reflectance_percent": {"450 nm": 86, "550 nm": 86, "633 nm": 76, "650 nm": 75}, "permittivity_at_633_nm": {"ε1": -26, "ε2": 35}, "dip_in_reflectance": {"wavelength_nm": 660, "reflectance_percent": 75}, "interband_ε2": {"0.5 eV": 44, "0.75 eV": 23, "1 eV": 36, "1.25 eV": 34, "1.5 eV": 29, "2 eV": 35, "3 eV": 6.4, "5 eV": 1.1}, "plasmonic_quality_−ε1/ε2_at_633_nm": 0.73, "colour_CIELAB": {"L*": 93, "a*": -4, "b*": -1, "C*": 5}, "sunlight_absorbed_by_an_opaque_piece_percent": 15, "daylight_through_a_10_nm_film_percent": 11, "width_of_hyperbolic_range_eV": 0.0, "absorption_of_a_small_sphere_in_water_um2_per_um3": {"400 to 700 nm": 5.8, "700 to 1350 nm": 2.0}, "mean_interband_ε2_from_800_to_2500_nm": 32}, "ground_state": {"method": "r²SCAN", "program": "dft", "energy_above_hull_meV_per_atom": 74, "magnetic_order": "none"}, "notes_on_the_results": {"notes": ["The free electrons' plasma energy is 8.69 eV (8.6 across c and 8.8 along c). With the transitions between bands, the lowest plasmon lies at 11.39 eV, where the mean ε₁ rises through zero and ε₂, with the free electrons' part, is 0.19.", "Up to 8 eV, the mean ε₂ of the transitions between bands has a local peak of 37 at 1.1 eV. It is already over 1 at 0.3 eV, the lowest energy that is looked at, so no onset is given. A clear window, in which it stays under 1 just above the plasmon, is looked for only where the plasmon lies under 5 eV.", "At 633 nm, depending on the polarisation, it reflects 78% across c and 72% along c, a contrast of 5 points by the unrounded values.", "Between 0.5 and 5 eV, a small sphere of it in water absorbs with its most prominent peak at 1.88 eV, where its cross-section for each volume is 4.8 μm² per μm³ and ε is −17 + 23i for the polarisation that absorbs most. By 5 eV that cross-section has risen further, to 94. The sphere's plasmon needs ε₁ near −3.5 and a small ε₂."]}, "run_times": {"this_property": ["r²SCAN single point with independent-particle optics (9 atoms, 300 k-points, 150-point k-mesh for the optics, 126 bands, k·p interpolation between the k-points): 3.4 min on 4 vCPUs (Intel Xeon)."]}}